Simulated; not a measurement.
{"formula": "Cs3Pb2I3Cl4", "space_group": "Immm", "property": "relaxed structure and formation energy", "method": {"name": "r²SCAN+rVV10", "program": "dft"}, "notes": ["A learned potential took the relaxation's first steps, and DFT finished it. No distortion of lower symmetry was looked for, except any that an order of spins or orbitals brings, so the crystal may be unstable against one.", "The values with spin–orbit coupling rest on a further run, with no atom moved. All the others leave it out. In our tests on four compounds of Pb, formation energies lay 0.12 eV per atom below measured enthalpies on average without the coupling, and 0.03 below with it.", "The hull is built from a list of measured and predicted phases of these elements, in the same method. Most of those were relaxed by a learned potential and then loosely by DFT, which in a few left the potential's cell as it was.", "Without spin–orbit coupling, which lowers free atoms of Tl, Pb, Bi and Po, the cohesive energy is too high.", "A label such as Cs1 counts that element's sites, in the structure's order.", "The formation energy is relative to bcc Cs, fcc Pb, solid I₂ and Cl₂ molecules.", "Our list of phases has no other structure of this formula, so none was compared.", "Without spin–orbit coupling, the gap in r²SCAN+rVV10 of a halide of Tl or Pb is typically about 10% too narrow.", "With spin–orbit coupling a gap in r²SCAN+rVV10 is usually too narrow, so it needn't be nearer the real one than the gap without."], "values": {"formation_energy_eV_per_atom": -1.591, "energy_above_hull_meV_per_atom": 67, "cohesive_energy_eV_per_atom": 3.1, "band_gap_eV": 2.27, "gap_is_direct": true, "least_direct_gap_eV": 2.27, "density_g_per_cm3": 4.23, "volume_Å3_per_atom": 43.74, "magnetic_order": "none", "formation_energy_with_spin_orbit_eV_per_atom": -1.542, "band_gap_with_spin_orbit_eV": 1.45, "least_direct_gap_with_spin_orbit_eV": 1.45, "dimensions_of_bonding": 3, "is_polar": false, "nearest_neighbours_Å": {"Pb–Cl": 2.76, "Pb–I": 3.14, "Cs–Cl": 3.35, "Cs–I": 3.88}, "neighbours": {"Cs1": "8 I (4 at 4.05 and 4 at 4.19 Å) [distorted CsI₈ cube]", "Cs2": "7 Cl (1 at 3.35, 2 at 3.74 and 4 at 4.22 Å) and 2 I at 3.88 Å", "Pb": "3 Cl (1 at 2.76 and 2 at 2.82 Å) and 3 I (2 at 3.14 and 1 at 3.31 Å) [PbCl₃I₃ octahedron, angles 83 to 97°]", "I1 and I2": "2 Pb at 3.14 to 3.31 Å (165 to 180° apart) and 4 Cs at 3.88 to 4.19 Å", "Cl1": "1 Pb at 2.76 Å and 5 Cs (1 at 3.35 and 4 at 4.22 Å)", "Cl2": "2 Pb at 2.82 Å (172° apart) and 2 Cs at 3.74 Å"}, "lowest_mixture_of_other_formulas": [{"formula": "Cs2PbI2Cl2", "space_group": "I4/mmm", "share_of_atoms": 0.75, "formation_energy_eV_per_atom": -1.683, "structure_is_from": "the Materials Project"}, {"formula": "CsPb2Cl5", "space_group": "I4/mcm", "share_of_atoms": 0.191, "formation_energy_eV_per_atom": -1.71, "structure_is_from": "the Materials Project"}, {"formula": "CsPbI3", "space_group": "Pnma", "share_of_atoms": 0.059, "formation_energy_eV_per_atom": -1.196, "structure_is_from": "the Materials Project"}], "energy_above_that_mixture_meV_per_atom": 67}, "structure": {"cell": {"a": 5.621, "b": 6.225, "c": 29.997}, "sites": [["Cs", "2a", 0, 0, 0], ["Cs", "4i", 0, 0, 0.186], ["Pb", "4i", 0, 0, 0.3895], ["I", "2c", 0.5, 0.5, 0], ["I", "4j", 0.5, 0, 0.097], ["Cl", "4i", 0, 0, 0.2976], ["Cl", "4j", 0.5, 0, 0.3833]], "relaxed_in": "r²SCAN+rVV10", "before_relaxation": {"source": "a calculated one from the Alexandria database", "space_group": "Immm", "cell": {"a": 5.735, "b": 6.362, "c": 30.478}, "sites": [["Cs", "2a", 0, 0, 0], ["Cs", "4i", 0, 0, 0.1865], ["Pb", "4i", 0, 0, 0.389], ["I", "2c", 0.5, 0.5, 0], ["I", "4j", 0.5, 0, 0.098], ["Cl", "4i", 0, 0, 0.2978], ["Cl", "4j", 0.5, 0, 0.3825]]}}, "notes_on_the_results": {"notes": ["Through its 3 I and 3 Cl, Pb shares corners with 5 Pb (Pb–Cl/I–Pb 165 to 180°). That count leaves out Cs.", "No moments survive from a start with parallel spins.", "The band gap is direct, at the zone-boundary point k = (0.5, 0.5, 0). Here k is in the reciprocal axes of the conventional cell."], "on_the_method": {"known_error": "On compounds with a large volume per atom in our tests, it missed measured formation enthalpies by 0.06 eV per atom and volumes by 1.7% on average. Its competing phases and elements may have used any of our builds. Put on one zero, their energies agreed within 0.13 meV per atom in nine of ten, but about one magnetic run in fifty ended in another state."}}, "run_times": {"relaxation_and_ground_state": ["The learned potential PET-MAD, first guess at the structure, which DFT may not use (12 atoms): 13 s on 4 vCPUs (Intel Xeon).", "r²SCAN+rVV10 single point, 2 runs (12 atoms): 16 s (24 k-points) and 38 s (25 k-points, spin-polarised) on 4 vCPUs (Intel Xeon).", "r²SCAN+rVV10 relaxation, 2 runs (12 atoms): 18 s (25 k-points, 8 steps) and 21 s (80 k-points, 2 steps) on 16 vCPUs (Intel Xeon).", "r²SCAN+rVV10 single point with band energies (12 atoms, 25 k-points, bands at 42 k-points): 14 s on 16 vCPUs (Intel Xeon).", "r²SCAN+rVV10 single point with band energies (12 atoms, 25 k-points, bands at 10 k-points): 28 s on 4 vCPUs (Intel Xeon).", "r²SCAN+rVV10+SOC single point with band energies, 2 runs (12 atoms, 24 k-points): 27 s (bands at 9 k-points) and 43 s (with a search for the band edges over many further k-points) on 16 vCPUs (Intel Xeon).", "Together these used 39 vCPU-minutes."]}}